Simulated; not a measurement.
{"formula": "Pb9(ClO4)2F16", "space_group": "R-3", "property": "Bader charges", "method": {"name": "r²SCAN+rVV10, with Bader's analysis of the density", "program": "our DFT code", "known_error": "In our tests on over 100 crystals, our DFT code's and VASP's mean charges of an element differed by 0.01 e in the median, and by about 0.3 e at most, in perchlorates, where our DFT code's match a calculation with all the electrons."}, "notes": ["A Bader charge is not an oxidation state: in a salt it's usually smaller, and in an alloy it also counts how the atoms share the space.", "Our own script averages the atoms' charges, and gives any maximum of the density on a bond between two like atoms of a non-metal or metalloid to those atoms.", "The values leave out spin–orbit coupling.", "The remaining notes are on the crystal's structure and ground state.", "The gap of a halide in r²SCAN+rVV10 is typically 25 to 35% too narrow, by our tests.", "With spin–orbit coupling a gap in r²SCAN+rVV10 is usually too narrow, so it needn't be nearer the real one than the gap without."], "caution": "The crystal's structure or ground state is in some doubt; see the notes after the results.", "structure": {"cell": {"a": 7.328, "c": 36.784}, "sites": [["Pb", "3a", 0, 0, 0], ["Pb", "6c", 0, 0, 0.3419], ["Pb", "18f", 0.0088, 0.36, 0.4181], ["Cl", "6c", 0, 0, 0.1584], ["O", "6c", 0, 0, 0.198], ["O", "18f", 0.0359, 0.8337, 0.1454], ["F", "6c", 0, 0, 0.068], ["F", "6c", 0, 0, 0.2732], ["F", "18f", 0.0058, 0.2374, 0.5986], ["F", "18f", 0.0068, 0.3563, 0.3549]], "relaxed_in": "r²SCAN+rVV10", "starting_structure": "a measured one from the Crystallography Open Database"}, "values": {"mean_charges_e": {"Pb": 1.61, "Cl": 3.3, "O": -1.05, "F": -0.79}, "mean_basin_volumes_Å3": {"Pb": 21.0, "Cl": 5.2, "O": 15.9, "F": 13.6}}, "ground_state": {"method": "r²SCAN+rVV10", "program": "our DFT code", "energy_above_hull_meV_per_atom": 43, "magnetic_order": "none"}, "notes_on_the_results": {"notes": ["The basins leave out 4% of the cell, where the density is under 0.001 electrons per bohr³.", "The remaining notes are on the crystal's structure and ground state.", "The ground state's band edges weren't searched for again with spin–orbit coupling, so its gap with that may be too wide."]}, "run_times": {"this_property": ["Our DFT code, r²SCAN+rVV10 single point with Bader charges (35 atoms, 75 k-points): 24 s on 16 vCPUs (AMD EPYC)."]}}